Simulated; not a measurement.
{"formula": "Ca2EuV2O8", "space_group": "R-3m", "property": "effective masses", "method": {"name": "r²SCAN without spin–orbit coupling or phonons, as the bare bands' conductivity masses, averaged over each edge's carriers at 300 K", "program": "The DFT code and BoltzTraP2 26.3.1", "known_error": "We have no test on magnets or on bands as narrow as its holes', whose masses depend strongly on the functional, and whose real carriers often hop as small polarons."}, "notes": ["A carrier's mass is the harmonic mean over directions.", "The distance to the next band is the least at one k-point, among the states within 0.1 eV of the edge.", "A density-of-states mass is that of one band with both spins which would hold as many carriers.", "Spin–orbit coupling on its heavy atoms can change the masses markedly.", "The moments are held in their order, which a real crystal may have lost at 300 K. Another order, even of nearly the same energy, can halve or double a heavy mass.", "Values are capped at 50 mₑ. A heavier mass is only rough, and the interpolation's noise can make it far too light.", "r²SCAN puts europium's filled 4f states too high, so the holes here may be theirs where a real crystal's aren't.", "Coordinates of k are in the reciprocal axes of the conventional cell.", "The remaining notes are on the crystal's structure and ground state.", "r²SCAN can make the volume of a compound of divalent Eu 5% too small.", "r²SCAN puts europium's filled 4f states too high, so the real gap may be much wider than r²SCAN's.", "r²SCAN can choose the wrong magnetic order, or give one to a crystal that really has none."], "caution": "Some of these results are doubtful; see the notes after them.", "structure": {"cell": {"a": 5.523, "c": 19.133}, "sites": [["Ca", "6c", 0, 0, 0.1981], ["Eu", "3a", 0, 0, 0], ["V", "6c", 0, 0, 0.4057], ["O", "6c", 0, 0, 0.3165], ["O", "18h", 0.1647, 0.8353, 0.1028]], "relaxed_in": "r²SCAN", "starting_structure": "a calculated one from the Open Quantum Materials Database"}, "values": {"electron_mass_mₑ": 2.1, "electron_masses_by_direction_mₑ": {"in the ab plane": 1.9, "along c": 2.6}, "electron_density_of_states_mass_mₑ": 2.5, "effective_density_of_conduction_states_at_300_K_per_cm3": 9.9e+19, "conduction_bottom_at": "zone-boundary point k = (0.5, 0, 0.5)", "distance_to_the_next_conduction_band_of_its_spin_eV": 0.3, "distance_to_the_conduction_bottom_of_the_other_spin_eV": 0.2, "hole_mass_mₑ": "over 50", "hole_masses_by_direction_mₑ": {"in the ab plane": "over 50", "along c": "over 50"}, "hole_density_of_states_mass_mₑ": 33, "effective_density_of_valence_states_at_300_K_per_cm3": 4.7e+21, "valence_top_at": "zone-boundary point k = (0, 0.5, 1)", "distance_to_the_next_valence_band_of_its_spin_eV": 0.0, "distance_to_the_valence_top_of_the_other_spin_eV": "over 3"}, "ground_state": {"method": "r²SCAN", "program": "dft", "energy_above_hull_meV_per_atom": 9, "magnetic_order": "ferromagnetic", "kind_of_order_is_decided_in_this_method": false}, "notes_on_the_results": {"notes": ["The valence band comes within 0.02 eV of its top at the zone-boundary point k = (0.5, 0, 0.5) too.", "Holes, whose edge lies at the zone-boundary point k = (0, 0.5, 1): 110 mₑ in the ab plane and 200 along c, with a harmonic mean of 130. Their band comes within 0.02 eV of that edge at the zone-boundary point k = (0.5, 0, 0.5), where the gap counts as direct. Their density-of-states mass, that of one band with both spins which would hold as many carriers as all their valleys do, is 33.0 mₑ. At the edge's own wavevector, the next band of its spin lies 0.01 eV lower. Among the states within 0.1 eV of the edge, that vertical distance falls to zero. The other spin's edge lies about 3.68 eV lower.", "The gap of these bands, 0.16 eV, is well under HSE06's, 1.36, so their edges may be other states than the real ones, or have other shapes.", "The remaining notes are on the crystal's structure and ground state.", "The magnetic order is undecided, since the lowest states are too close to rank with confidence.", "The gap depends on the order: in r²SCAN and on the same k-points, another state, with opposed spins and no net moment, has a gap that is 0.07 eV wider."]}, "run_times": {"this_property": ["r²SCAN single point with band energies, 5 runs (13 atoms, 256 k-points, spin-polarised): from 10 s (bands at 14 k-points) to 33 s (bands at 40 k-points) on 16 vCPUs, summing to 95 s.", "BoltzTraP2, band interpolation and Boltzmann transport (13 atoms, 15 bands, 226 irreducible k-points): 7 s on 4 vCPUs (AMD EPYC).", "Together these used 26 vCPU-minutes."]}}